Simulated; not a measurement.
{"formula": "MgMn4O8", "space_group": "C2/m", "property": "band gap", "method": {"name": "HSE06, without phonons or spin–orbit coupling", "program": "dft", "known_error": "In our tests on 44 magnetic insulators of 3d metals, HSE06 missed the measured gap, mostly an edge of absorption, by 0.7 eV on average, and was usually too wide."}, "notes": ["Whether the gap is direct is judged in the zone of the magnetic cell, which is twice as large as the crystal's primitive cell and folds its bands.", "Excitations within a partly filled d shell can absorb light far below this gap.", "The remaining notes are on the crystal's structure and ground state.", "r²SCAN+U can choose the wrong magnetic order, or give one to a crystal that really has none."], "caution": "The crystal's structure or ground state is in some doubt; see the notes after the results.", "structure": {"cell": {"a": 9.758, "b": 5.597, "c": 6.263, "beta": 128.46}, "sites": [["Mg", "2a", 0, 0, 0], ["Mn", "4f", 0.25, 0.25, 0.5], ["Mn", "4i", 0.3137, 0, 0.0682], ["O", "4i", 0.0904, 0, 0.3779], ["O", "4i", 0.4149, 0, 0.6358], ["O", "8j", 0.2045, 0.2359, 0.1483]], "relaxed_in": "r²SCAN+U (U = 1.7 eV on Mn)", "starting_structure": "a calculated one from the Materials Project"}, "values": {"band_gap_eV": 2.56, "gap_type": "indirect", "least_direct_gap_eV": 2.8, "sizes_of_the_largest_moments_within_atomic_spheres_μB": {"Mn": 3.34}}, "ground_state": {"method": "r²SCAN+U", "program": "dft", "energy_above_hull_meV_per_atom": 64, "band_gap_eV": 1.3, "magnetic_order": "antiferromagnetic"}, "notes_on_the_results": {"notes": ["The remaining notes are on the crystal's structure and ground state.", "Another structure of this formula, one from the Materials Project in space group R-3m, lies 13 meV per atom below the crystal."]}, "run_times": {"this_property": ["HSE06 single point with band energies (26 atoms, 30 k-points, bands at 5 k-points, spin-polarised): 88 s on 16 vCPUs (Intel Xeon)."]}}